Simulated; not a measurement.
{"formula": "Cs4Pu3Si4O17", "space_group": "C2/m", "property": "magnetic ground state among collinear orders", "method": {"name": "r²SCAN", "program": "dft", "known_error": "On compounds of Ce, Yb and the actinides in our tests, it told rightly whether a magnet has a net moment or is an antiferromagnet in 29 of 41, and gave moments to 30 of 43 that have no magnetic order."}, "notes": ["The moments are spins alone, and a site's is that within a sphere whose radius is about 0.4 of its atom's shortest bond.", "A label such as Pu1 counts that element's sites, in the structure's order.", "The values with spin–orbit coupling rest on a further run, with no atom moved and the spins started along c. All the others leave it out. A small change in an actinide's spin doesn't show that the coupling matters little.", "A partly filled 5f shell has several states in r²SCAN, and a calculation can end in one that is up to 0.1 eV per atom above the lowest, with another gap and another ranking of the magnetic orders.", "The moments on plutonium are the spins alone, without the orbital moment, which opposes the spin and is usually as large or larger. The real moments on plutonium, and their order, may be quite different, or they may vanish.", "r²SCAN puts the filled 5f levels of plutonium too high and the empty ones too low, so the real gap may be much wider than r²SCAN's, as it was by 1.5 to 2 eV in our tests of three dioxides."], "caution": "Some of these results are doubtful; see the notes after them.", "values": {"magnetic_order": "ferromagnetic", "kind_of_order_is_decided_in_this_method": false, "net_moment_μB_per_formula_unit": 10.0, "magnetisation_T": 0.24, "site_moments_μB": {"Pu1": 2.75, "Pu2": 3.12, "O1": -0.16, "O2": -0.12}, "with_spin_orbit": {"sizes_of_spin_moments_μB": {"Pu": {"from": 2.57, "to": 2.94}, "O": {"from": 0.0, "to": 0.13}}, "net_spin_moment_μB_per_formula_unit": 9.54}, "without_it_on_the_same_k_points": {"sizes_of_spin_moments_μB": {"Pu": {"from": 2.75, "to": 3.12}, "O": {"from": 0.0, "to": 0.16}}, "net_spin_moment_μB_per_formula_unit": 10.0}, "list_of_orders_from_another_structure_or_filling": [{"order": "spins opposed in none of the Pu1–Pu2 pairs at 3.90 Å, none of the Pu2–Pu2 pairs at 4.20 Å and half of the Pu1–Pu2 pairs at 6.60 Å", "energy_meV_per_magnetic_atom": -74}, {"order": "spins opposed in all of the Pu1–Pu2 pairs at 3.90 Å, none of the Pu2–Pu2 pairs at 4.20 Å and half of the Pu1–Pu2 pairs at 6.60 Å", "energy_meV_per_magnetic_atom": -59}, {"order": "spins opposed in all of the Pu1–Pu2 pairs at 3.90 Å, none of the Pu2–Pu2 pairs at 4.20 Å and all of the Pu1–Pu2 pairs at 6.60 Å", "energy_meV_per_magnetic_atom": -57}, {"order": "spins opposed in none of the Pu1–Pu2 pairs at 3.90 Å, all of the Pu2–Pu2 pairs at 4.20 Å and half of the Pu1–Pu2 pairs at 6.60 Å", "energy_meV_per_magnetic_atom": -35}, {"order": "parallel spins", "energy_meV_per_magnetic_atom": 0}]}, "structure": {"cell": {"a": 11.607, "b": 7.524, "c": 11.798, "beta": 107.73}, "sites": [["Cs", "4i", 0.3204, 0, 0.4833], ["Cs", "4i", 0.3508, 0, 0.0798], ["Pu", "2a", 0, 0, 0], ["Pu", "4i", 0.0491, 0, 0.6872], ["Si", "8j", 0.1615, 0.293, 0.2333], ["O", "2c", 0, 0, 0.5], ["O", "4i", 0.0914, 0, 0.8764], ["O", "4i", 0.386, 0, 0.786], ["O", "8j", 0.0935, 0.1993, 0.3194], ["O", "8j", 0.1246, 0.2022, 0.1021], ["O", "8j", 0.193, 0.2044, 0.7032]], "relaxed_in": "r²SCAN", "starting_structure": "a guess, made by putting other elements into another crystal's structure, and relaxing or resizing it with learned potentials"}, "ground_state": {"method": "r²SCAN", "program": "dft", "energy_above_hull_meV_per_atom": 18}, "notes_on_the_results": {"notes": ["By their coarse meshes of k-points, the list's energies can be several meV off.", "The magnetic order is undecided, since an order that lay near or below parallel spins in rougher runs has no final run on this structure. The values are for the lowest that has one. The pairs that O bridges at over 140° are Pu–O–Pu at 4.21 Å (180°).", "This is the lowest state found from 13 collinear starts. The list's distances and energies, per Pu, are from rougher runs with fewer k-points, on the structure to which parallel spins first relaxed. With the two compared states relaxed and with the full k-points, the best other state lies 1.1 meV per Pu higher. The list leaves out further states, from −38 up. In the list, the state at −35 is a metal.", "Parallel spins gain 84 meV per Pu by a distortion that changes the crystal's symmetry, to which an opposed order led. Much of that gain may come from another filling of the f orbitals, and not from the atoms' moves.", "A distortion to a lower symmetry shifts atoms by up to 0.03 Å, which is averaged out in the structure that is given.", "Another order, which lay 38 meV per Pu below parallel spins in the rougher runs, has no final run on this state's structure. So their lead may be smaller.", "The list is from before parallel spins gained 84 meV per Pu, so its differences hold much of that gain, and aren't couplings of the spins."]}}